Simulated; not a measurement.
{"formula": "YIrGaAl4", "space_group": "P4/mmm", "property": "Bader charges", "method": {"name": "r²SCAN, with Bader's analysis of the density", "program": "our DFT code", "known_error": "In our tests on over 100 crystals, our DFT code's and VASP's mean charges of an element differed by 0.01 e in the median, and by about 0.3 e at most, in perchlorates, where our DFT code's match a calculation with all the electrons."}, "notes": ["A Bader charge is not an oxidation state: in a salt it's usually smaller, and in an alloy it also counts how the atoms share the space.", "Our own script averages the atoms' charges, and gives any maximum of the density on a bond between two like atoms of a non-metal or metalloid to those atoms.", "Electrons between the atoms, as in an electride, count as an atom's unless the density has a maximum there.", "The values leave out spin–orbit coupling."], "values": {"mean_charges_e": {"Y": 1.39, "Ir": -5.27, "Ga": -1.15, "Al": 1.26}, "mean_basin_volumes_Å3": {"Y": 15.3, "Ir": 42.0, "Ga": 24.0, "Al": 11.2}}, "structure": {"cell": {"a": 4.271, "c": 6.902}, "sites": [["Y", "1a", 0, 0, 0], ["Ir", "1b", 0, 0, 0.5], ["Ga", "1c", 0.5, 0.5, 0], ["Al", "4i", 0, 0.5, 0.3064]], "relaxed_in": "r²SCAN", "starting_structure": "a calculated one from the Open Quantum Materials Database"}, "ground_state": {"method": "r²SCAN", "program": "our DFT code", "energy_above_hull_meV_per_atom": 35, "magnetic_order": "none"}, "run_times": {"this_property": ["Our DFT code, r²SCAN single point with Bader charges (7 atoms, 640 k-points): 15 s on 4 vCPUs (AMD EPYC)."]}}